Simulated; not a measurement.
{"material": "amorphous SiO₂/largely crystalline HfO₂ with an oxide layer of Zr", "family": "dipole layers between amorphous silica and largely crystalline hafnia", "design": {"dopant": "Zr", "codopant": null, "share": 50}, "added_cations_1e14_per_cm2": {"Zr": 7.26}, "method": "Learned potentials made this structure. NEP89 quenched the two films, and PET-MAD relaxed them, and then, with every mass set to 25 u, melted the middle of the stack at 5000 K, held it at 3200 K for 4.5 ps, cooled it to 1400 K in 9 ps and then to 100 K, and relaxed it. r²SCAN in our DFT code at 500 eV (PAW, Γ point, dipole correction) then relaxed it for up to 12 steps, towards 0.12 eV/Å. Atoms tagged 0 stayed where the potentials put them, and those tagged 2 moved as one body. The undoped stacks' and crystalline oxides' values were calculated beforehand in our DFT code, with the same PAW files. A threshold shift is the vacuum step of a blank, which is the same stack with a layer of HfO₂, less this stack's.", "check_against_measurements": {"summary": "This method missed its check against measured shifts twice. At first, against the stack with no layer, only three of La, Al, Y, Mg and Sc had the right sign, where four were asked. The blank was brought in after that, and Ti, Ta, Sr and three lanthanides were tried, the last with Y standing in for them in the melt. Differences between layers were then 0.32 V off (root mean square), where 0.25 was allowed and predicting no change gives 0.44. Against the blank, ten of the 11 shifts were too negative, and two of the three measured as positive weren't reproduced. The most negative shift was about twice the largest reported for it, and for the four new elements with negative measured shifts, differences were no better than predicting none. So the check supports a large change's direction, and not its size. Most measured doses are unknown, and two values are inferred from abstracts. The other elements, and the gap, thickness and energy, are unchecked.", "properties": {"threshold shift": {"bar": "missed, with differences between layers 0.32 V off, where 0.25 was allowed and predicting no change gives 0.44, and two of three measured positive shifts not reproduced", "least_change_taken_as_resolved": "0.75 V"}}}, "limits": "There is no silicon channel, gate metal or fixed charge, and the layer was put at the interface by hand. The potentials have no explicit long-range electrostatics. PET-MAD's energies favour large dipoles more than r²SCAN's do, so it probably exaggerates differences between layers. The slab's free faces can set its gap. The melt's height is fixed by an assumed volume for each oxide, which the added thickness mostly repeats.", "zero_of_the_shifts": "The blank only adds HfO₂ to HfO₂, which should shift nothing, yet its vacuum step lies 0.26 ± 0.05 V from that of the stack with no layer, for an unknown cause. So the zero of these shifts is unsure by about that much, and those from the blank were mostly more negative than the measured ones. This layer's mean shift is negative from the blank and positive from the stack with no layer, so the calculation doesn't show which way it moves a threshold.", "cells": 125, "threshold_shift_V": {"mean": -0.075, "standard_error": 0.065}, "added_thickness_angstrom": {"mean": 2.631, "standard_error": 0.021}, "slab_gap_r2SCAN_plus_HSE06_opening_eV": {"mean": 5.052, "standard_error": 0.045}, "energy_per_cation_from_crystalline_oxide_eV": {"mean": 0.368, "standard_error": 0.028}, "single_cells_shifts_V": [-0.65, -1.43, 0.87, -0.33, -0.67, 0.51, 0.54, -0.67, 0.06, -0.26, -0.44, -0.03, -0.87, -0.6, -0.25, 0.49, -0.66, -0.29, 0.82, -0.61, -0.41, 0.38, -0.25, 0.9, -0.21, 0.45, -0.85, -0.18, 0.86, 0.75, 0.44, -0.45, 0.29, -0.88, 0.04, 0.25, -0.57, -0.88, -0.12, 0.62, 0.82, 0.98, 0.51, -0.09, 0.09, 0.46, 0.04, 1.74, 0.11, -0.65, 0.76, 0.61, 0.08, -2.05, 1.41, -1.16, -0.14, -0.65, -0.04, -0.07, 0.11, -1.36, 0.78, -0.12, 0.16, -0.49, 0.11, -0.44, 0.13, 0.33, 0.84, 0.27, 0.0, -0.28, -0.63, -0.03, -1.33, -0.84, -0.8, -0.88, 0.78, -0.73, -0.44, 0.06, -0.75, -0.47, 0.38, -1.18, -0.16, 0.46, 0.0, 0.7, 0.21, -0.96, 0.07, -0.51, -0.66, 0.13, -1.69, -1.03, 0.74, 0.29, 0.81, -0.03, -0.78, 1.07, -0.84, -0.01, -0.16, 0.68, 0.36, 0.41, -1.95, 0.01, -0.24, -0.16, 0.09, 0.17, -0.09, 1.48, -0.23, -0.28, -0.02, 2.36, -1.35], "report": "Means over 125 cells, each ± its standard error. Learned potentials melted, quenched and relaxed them, and r²SCAN relaxed their middles further.\nLeft out: 2 because the gap was under 0.2 eV; 1 because an atom of the melt reached an outer face.\nThreshold shift from the blank: −0.08 ± 0.06 V. Single cells scatter by 0.72 V, with quartiles of −0.60, −0.03 and +0.38 V.\nThat is a dipole of −0.03 ± 0.02 D for each added cation, counted positive where the hafnia's side is positive.\nFrom the stack with no layer, the shift would be +0.20 ± 0.07 V. The check against measurements didn't settle which zero is better.\nFormal ionic charges on the same atoms, with no electronic screening, would give −0.27 ± 0.32 V from the blank.\nIn 4 of the cells, HSE06 at fixed atoms moves the shift by −0.03 ± 0.04 V. That isn't included.\nNo measured shift was compared for Zr.\nZr: effective coordination number 5.0, with Zr–O bonds of 2.07 Å. Of its oxygens, 35% also bind Si and 57% Hf. Its depths have a standard deviation of 1.8 Å.\nAgainst the stack with no layer, Si–O–Si bridges change by −2.0 ± 0.2 a cell, and oxygens on just one Si by +4.0 ± 0.4. Against the blank, whose HfO₂ itself opens about two bridges, they change by +0.1 ± 0.2 and −0.1 ± 0.4.\nThickness added to the stack with no layer: +2.63 ± 0.02 Å. The melt was held 2.66 Å taller, by an assumed 36.7 Å³ for each added cation with its oxygen, so this thickness mostly repeats an input.\nGap of the whole slab: 5.05 ± 0.05 eV, against 5.09 in the blank. It is r²SCAN's mean of 3.99 eV, plus the 1.06 eV that HSE06 adds in 4 of the cells.\nIn r²SCAN the highest filled state lies 95% on O, with 27% in the two unmelted outer layers. In r²SCAN the lowest empty state lies 37% on O, 34% on Zr, 27% on Hf, with 30% in the two unmelted outer layers. A state's shares are as our DFT code divides it among the atoms, and another division would give other shares.\nEnergy to take in a cation from ZrO₂ (space group 14, relaxed in r²SCAN in VASP): +0.37 ± 0.03 eV. It includes what the fast quench leaves in the glass.\nr²SCAN's root mean square force on the melted atoms was 0.16 eV/Å before it relaxed them. The largest force left in a cell has a median of 0.10 eV/Å, and is at most 0.84.", "run_times": ["melt and quench of 2 cells with the learned potential PET-MAD, 64 runs (168 atoms): 2,068 to 5,684 s each on 4 vCPUs (AMD EPYC, Intel Xeon).", "r²SCAN relaxation in our DFT code, 127 runs (168 atoms): 86 to 1,013 s each on 16 vCPUs (AMD EPYC, Intel Xeon).", "HSE06 single point in our DFT code, 4 runs (168 atoms): 453 to 601 s each on 16 vCPUs (AMD EPYC)."]}